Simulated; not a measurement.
{"material": "amorphous In₇₂Ga₁₈Zn₁₀ oxide", "nominal_atomic_percent": {"Ga": 7.35, "In": 29.39, "O": 59.18, "Zn": 4.08}, "how_its_cells_were_made": "The learned potential PET-MAD-S 1.6 cooled 6 melts of about 100 atoms (starting temperature 3200 to 3400 K) at 71 to 210 K/ps, with its pressure corrected to DFT's, to 45% of their starting temperature, and then to 300 K in a few ps. VASP, in r²SCAN+rVV10 without spin, then relaxed each glass's atoms and volume at 0 K. Springs kept the hot anions from pairing. So fast a quench leaves more disorder than a real glass has, and the composition may really crystallise or unmix.", "cells": 6, "density": {"method": "The volume that VASP's r²SCAN+rVV10 gave after the learned potential's quench.", "known_error": "It was 4% from the measured density (root mean square) in 45 oxide glasses and dense films.", "g_per_cm3": 6.5}, "thermal_conductivity": {"method": "Calculated by the harmonic theory of Allen and Feldman, in r²SCAN+rVV10 without spin, by our plane-wave PAW DFT code. That relaxed each cell's atoms again at its volume, to 0.003 eV/Å, and found its force constants by perturbation theory, at 500 eV and Γ. They were interpolated to 4×4×4 wavevectors, with the long-ranged forces of the Born charges. A mode's diffusivity sums its couplings to the others by the heat flux, and we gave that sum's delta function a Gaussian's standard deviation of 0.95 to 1 meV, which is four spacings of the lower half of the modes. The modes have Bose–Einstein statistics, and the structure is frozen at every temperature. Anharmonicity, the long free paths of sound waves, any electrons' heat and a film's interfaces are left out.", "known_error": "It usually reads low, and it failed its check on films. For about 55 bulk oxide glasses at room temperature, it gave a median 0.8 of the measured value, and 0.65 to 1.1 for eight in ten. About a quarter of those were measured as diffusivities, which we multiplied by our own heat capacities. For 19 oxide and nitride films the median was 0.8 too, but that range was 0.5 to 1.6, and it predicted the changes between one laboratory's films no better than assuming none. In–Zn and In–Ga–Zn oxides read 0.45 to 0.75, and no oxide of Hf or Zr could be checked. Other temperatures are nearly unchecked, and the cold values can be much lower still, as Si₃N₄'s was at 100 K.", "numerical_tests": "In tests on three to fourteen oxide cells each, other k-points, a higher cutoff or HSE06 moved the value at 300 K by under 2%. Twice the atoms moved Al₂O₃'s by 2%, and SiO₂'s by −1 ± 8%. VASP's force constants, with our own sum, agreed within 3% in two cells.", "cautions": ["Some of these results are doubtful; see the notes after them."], "at_300_k_w_per_m_k": 0.782, "its_standard_error_over_the_cells": 0.005, "by_cell_at_300_k_w_per_m_k": {"1": 0.768, "2": 0.782, "3": 0.794, "4": 0.768, "5": 0.794, "6": 0.782}, "thermal_diffusivity_at_300_k_mm2_per_s": 0.312, "by_temperature_w_per_m_k": {"100 K": 0.452, "150 K": 0.586, "200 K": 0.677, "250 K": 0.739, "300 K": 0.782, "400 K": 0.832, "500 K": 0.86, "600 K": 0.876}, "notes_on_the_results": {"cautions": ["In cell 3, the Bragg reflections are near or over our limit for a glass, so there may be some crystalline order."]}}, "minimum_thermal_conductivity": {"method": "Cahill and Pohl's formula, for comparison, with the speeds of sound from Voigt's averages of VASP's r²SCAN+rVV10 elastic constants. For those a learned potential proposed how the ions follow a strain.", "known_error": "For about 75 oxides and nitrides, the value at 300 K was a median 1.0 times the measured one, and 0.7 to 1.6 for eight in ten. Such cells' Young's moduli average about a fifth under the measured ones, so the speeds are probably a tenth low.", "longitudinal_and_transverse_speeds_km_per_s": [4.93, 2.48], "at_300_k_w_per_m_k": 0.89, "at_high_temperature_w_per_m_k": 0.99}, "thermodynamics": {"method": "Our harmonic sums over the same r²SCAN+rVV10 modes of our DFT code, at constant volume.", "known_error": "They weren't checked against measurements. They leave out anharmonicity, expansion, the glass transition and the configurational entropy.", "heat_capacity_j_per_g_k": {"100 K": 0.176, "150 K": 0.253, "200 K": 0.312, "250 K": 0.355, "300 K": 0.385, "400 K": 0.423, "500 K": 0.444, "600 K": 0.457}, "vibrational_entropy_at_300_k_j_per_k_and_mole_of_atoms": 22.2, "zero_point_energy_mev_per_atom": 61.5}, "vibrations": {"method": "Our sums over the same harmonic r²SCAN+rVV10 modes and Allen–Feldman diffusivities of our DFT code, with the cells pooled. A participation ratio is 1 where all atoms share a mode's energy equally.", "known_error": "They weren't checked against measurements. In four cells of various glasses, VASP's wavenumbers agreed within about 5 cm⁻¹ (root mean square). So small a cell describes the lowest band poorly, and overstates a localised mode's participation ratio.", "columns": ["per cent of the modes", "their mean diffusivity in mm²/s", "per cent of the conductivity at 300 K", "their mean participation ratio at Γ", "per cent of the infrared intensity at Γ, by the Born charges of every cell"], "by_wavenumber_per_cm": {"0 to 50": [2.0, 0.834, 6.9, 0.21, 0.3], "50 to 100": [9.8, 0.466, 18.3, 0.29, 1.4], "100 to 150": [12.6, 0.407, 20.2, 0.33, 2.8], "150 to 200": [10.1, 0.376, 14.5, 0.37, 4.6], "200 to 250": [8.5, 0.272, 8.6, 0.36, 5.1], "250 to 300": [6.9, 0.176, 4.3, 0.32, 7.9], "300 to 350": [6.1, 0.191, 3.9, 0.26, 9.7], "350 to 400": [6.6, 0.242, 5.0, 0.25, 15.8], "400 to 450": [6.5, 0.264, 5.0, 0.26, 16.5], "450 to 500": [6.6, 0.263, 4.7, 0.27, 12.6], "500 to 550": [6.6, 0.234, 3.8, 0.25, 8.2], "550 to 600": [6.1, 0.194, 2.7, 0.2, 5.4], "600 to 650": [4.7, 0.15, 1.4, 0.16, 4.2], "650 to 700": [3.9, 0.091, 0.7, 0.09, 3.0], "700 to 750": [2.5, 0.054, 0.2, 0.06, 2.3], "750 to 800": [0.5, 0.01, 0.0, 0.03, 0.4], "800 to 850": [0.1, 0.002, 0.0, 0.01, 0.1]}}, "dielectric_response": {"method": "Perturbation theory in r²SCAN+rVV10 by our DFT code, on a shifted 2×2×2 mesh, with the ions' part from the harmonic modes at Γ. One soft mode can dominate that part in a cell, so these are medians over every cell.", "known_error": "These weren't themselves checked against measurements. In 356 oxide cells both constants were a median 2% above those of a method in VASP, whose static constant erred by about 25% against measured oxides. That one was 1.6 to 1.8 times too high for five of nine films with much La or Zr, and only 0.4 to 0.6 of the four highest measured constants, those of Nb₂O₅, SrTa₂O₆, LaLuO₃ and a bismuth borate.", "electronic_dielectric_constant": 4.36, "static_dielectric_constant": 15.2, "mean_born_charges_e": {"Ga": 2.93, "In": 3.24, "O": -2.12, "Zn": 2.17}}, "notes_on_the_results": {"remarks": ["1 of the 6 melts showed Bragg peaks at first, and ended amorphous only when cooled again, faster."]}, "run_times": ["r²SCAN+rVV10 relaxation, perturbation theory with a field and Allen–Feldman sums in our DFT code, 6 runs (98 to 103 atoms): 599 to 723 s each on 16 vCPUs (AMD EPYC)."]}